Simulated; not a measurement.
{"formula": "La4Si2O7S3", "space_group": "I4_1/amd", "property": "point defect", "of": {"defect": "O vacancy", "site": ["O", "16h", 0, 0.0264, 0.1742]}, "method": {"name": "HSE06 supercell at one k-point, with the atoms held where r²SCAN left them after a search in PBEsol, and corrected for its size", "program": "VASP 6.6.1, with our DFT code for the band gap and the permittivities, and pydefect 0.10.1 for the correction", "known_error": "Seven anion vacancies' levels were 0.5 eV from measured ones on average."}, "notes": ["Only the nearest neighbours are listed, so longer bonds may be left out.", "The remaining notes are on the crystal's structure and ground state.", "The gap in r²SCAN is typically 20 to 30% too narrow, by our tests."], "caution": "Some of these results are doubtful; see the notes after them.", "values": {"host_band_gap_eV": 3.74, "stable_charges": [2, 0], "further_charges_may_be_stable": true, "transition_levels": [{"charges": "+2/0", "above_valence_band_eV": 2.02, "below_conduction_band_eV": 1.72}]}, "structure": {"origin_choice": 2, "cell": {"a": 12.159, "c": 14.443}, "sites": [["La", "16g", 0.1709, 0.4209, 0.875], ["La", "16h", 0, 0.0124, 0.3424], ["Si", "16h", 0, 0.1266, 0.0977], ["O", "8e", 0, 0.25, 0.1435], ["O", "16h", 0, 0.0264, 0.1742], ["O", "32i", 0.1164, 0.11, 0.044], ["S", "4a", 0, 0.75, 0.125], ["S", "4b", 0, 0.25, 0.375], ["S", "16f", 0.3506, 0, 0]], "relaxed_in": "r²SCAN", "starting_structure": "a measured one from the Crystallography Open Database"}, "ground_state": {"method": "r²SCAN", "program": "our DFT code", "energy_above_hull_meV_per_atom": 0, "magnetic_order": "none"}, "notes_on_the_results": {"notes": ["Charges from +2 to 0 were calculated, in a supercell of 64 atoms whose images lie 11.2 Å apart. There, at one mean-value k-point, away from Γ, VASP relaxed eight defect structures with PBEsol, and then, with r²SCAN, the best at each charge that the defect held. A relaxation stops, often at its first step in the second functional, once it is predicted to gain under 4 meV more in the first or 8 meV in the second, and that gain is counted. One that runs out of steps may have up to 50 meV left. The size correction (after Kumagai and Oba) uses a static permittivity of 17.3 to 18.4 by axis. Of three sites it is on the one that is lowest at a charge of +2, by 0.24 and 2.91 eV in PBEsol. Its other charges were started only there, and on another site its levels may differ.", "VASP then ran HSE06 on three of the defect's structures and on the perfect cell, with the atoms held. Those are the states that were stable in r²SCAN or might become so, and the hybrid hasn't tested any other charge. The valence-band top is the perfect cell's highest level, moved by r²SCAN's step from its k-point to the true top, and the gap of 3.7 eV is HSE06's by our DFT code.", "As the Fermi level rises through the gap, the defect's charge goes from +2 to 0. (+2/0) lies 2.02 eV above the valence-band top and 1.72 eV below the conduction-band bottom. It takes more than one electron at once (negative U), and there the charge +1 lies 0.35 eV higher. No negative state was found to be stable in the gap.", "Counting from the valence-band top, the study from r²SCAN's energies, in the same gap, has (+2/0) at 1.91 eV.", "At a charge of +2, one Si atom nearby moves 1.0 Å away from the site, and then has 3 O at 1.61 to 1.65 Å and 1 S at 2.16 Å. At a charge of 0, its nearest Si (at first 1.65 Å away) moves about 0.2 Å inwards.", "Much of the conduction-band bottom lies on La, whose 4f levels r²SCAN misplaces, so the defect's levels are less sure than usual. No run was made at a negative charge, since the search stops where PBEsol shows no level of the defect's own for more electrons, so such a state isn't ruled out.", "HSE06 often makes so wide a gap too narrow, by a few tenths of an eV or, in the widest, by over 2 eV, so levels may lie further from one edge or both than is given, and one just inside the true gap may be missed."]}, "run_times": {"this_property": ["Our DFT code, r²SCAN single point (64 atoms, 2×2×2 k-mesh): 18 s on 4 vCPUs (AMD EPYC 9R45).", "Our DFT code, HSE06 single point with band energies (64 atoms, 2×2×2 k-mesh, bands at 1 k-point): 7.5 min on 32 vCPUs (Intel Xeon).", "Our DFT code, r²SCAN single point with band energies (64 atoms, 16 k-points, bands at 4 k-points): 15 s on 16 vCPUs (Intel Xeon).", "Our DFT code, r²SCAN DFPT Γ-point phonons, permittivity and Born charges with their ground state (64 atoms, 16 k-points, further k-points of its own for the field's response): 5.3 min on 16 vCPUs (AMD EPYC).", "pydefect, finite-size charge corrections, 10 runs: 2 to 3 s each on 4 vCPUs, summing to 25 s.", "Its runs, timed or not, include those on the perfect crystal, and the semilocal search for the defect's structures."]}}